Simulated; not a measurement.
{"formula": "ZnWN2", "space_group": "P6_3/mmc", "property": "Seebeck coefficient against doping and temperature", "of": {"carriers": "electrons"}, "method": {"name": "Boltzmann equation at a constant relaxation time, on r²SCAN's bands with spin–orbit coupling", "program": "The DFT code and BoltzTraP2 26.3.1", "known_error": "In our tests on 18 doped crystals with gaps under 1 eV in r²SCAN, it missed 76 measured coefficients by 24 μV/K in the median, and nine in ten by under 100. Our checks add no k-points between the lines that a note describes, so a value can occasionally be off by several times what they show, above all where many bands cross near an edge, as in a supercell."}, "notes": ["Each mass is that of one parabolic band with as many electrons and the same conductivity or Seebeck coefficient. Those are of the electrons alone, and count the undoped crystal's own among them.", "The values without an axis are for grains of all orientations side by side.", "While one sign of carrier conducts, the coefficient depends on how the relaxation time changes with energy, and not on its length. The second set of values has scattering in proportion to the density of states, which in doped crystals missed measurements by more, nearly always falling short, and sometimes had the wrong sign.", "The highest power factor is sought among the dopings of 10¹⁷ to 10²¹ per cm³ that give the coefficient the carriers' own sign, and leave the Fermi level within 0.5 eV of the gap.", "Doping only moves the Fermi level in the static crystal's bands, which is crude at 10²¹ per cm³. Phonon drag and polarons are left out, and whether the crystal can be so doped or so heated isn't calculated."], "caution": "Some of these results are doubtful; see the notes after them.", "structure": {"cell": {"a": 2.904, "c": 10.768}, "sites": [["Zn", "2a", 0, 0, 0], ["W", "2c", "1/3", "2/3", 0.25], ["N", "4f", "1/3", "2/3", 0.6294]], "relaxed_in": "r²SCAN", "starting_structure": "a calculated one from the Open Quantum Materials Database"}, "values": {"net_doping_per_cm3": [1e+18, 1e+19, 1e+20, 1e+21], "seebeck_coefficient_microvolt_per_K": {"300 K": [-554, -357, -172, -50], "600 K": [-421, -444, -255, -95], "900 K": [-146, -333, -304, -130]}, "seebeck_coefficient_with_scattering_by_density_of_states_microvolt_per_K": {"300 K": [-507, -311, -131, -24], "600 K": [-80, -381, -205, -54], "900 K": [152, -62, -242, -84]}, "seebeck_coefficient_by_axis_microvolt_per_K": {"a": {"300 K": [-554, -357, -172, -50], "600 K": [-387, -443, -254, -94], "900 K": [-100, -307, -302, -131]}, "c": {"300 K": [-554, -357, -172, -51], "600 K": [-471, -445, -256, -97], "900 K": [-222, -371, -305, -130]}}, "conductivity_over_relaxation_time_1e18_per_ohm_m_s": {"300 K": [0.058, 0.58, 5.7, 51], "600 K": [0.087, 0.55, 5.4, 49], "900 K": [0.57, 0.78, 5.1, 47]}, "conductivity_over_relaxation_time_by_axis_1e18_per_ohm_m_s": {"a": {"300 K": [0.05, 0.5, 4.9, 44], "600 K": [0.078, 0.48, 4.7, 42], "900 K": [0.53, 0.7, 4.4, 40]}, "c": {"300 K": [0.073, 0.73, 7.2, 65], "600 K": [0.11, 0.7, 6.9, 63], "900 K": [0.64, 0.95, 6.5, 60]}}, "undoped_seebeck_coefficient_microvolt_per_K": {"300 K": -220, "600 K": -144, "900 K": -114}, "undoped_seebeck_coefficient_with_scattering_by_density_of_states_microvolt_per_K": {"300 K": 402, "600 K": 227, "900 K": 172}, "undoped_seebeck_coefficient_by_axis_microvolt_per_K": {"a": {"300 K": -126, "600 K": -86, "900 K": -68}, "c": {"300 K": -379, "600 K": -243, "900 K": -193}}, "undoped_conductivity_over_relaxation_time_1e18_per_ohm_m_s": {"300 K": 0.0002, "600 K": 0.065, "900 K": 0.56}, "undoped_conductivity_over_relaxation_time_by_axis_1e18_per_ohm_m_s": {"a": {"300 K": 0.00019, "600 K": 0.061, "900 K": 0.53}, "c": {"300 K": 0.00023, "600 K": 0.072, "900 K": 0.63}}, "undoped_carriers_of_each_sign_per_cm3": {"300 K": 2000000000000000.0, "600 K": 6.7e+17, "900 K": 6.1e+18}, "fermi_level_above_the_conduction_band_bottom_eV": {"300 K": [-0.1, -0.04, 0.03, 0.21], "600 K": [-0.24, -0.14, -0.01, 0.2], "900 K": [-0.29, -0.24, -0.07, 0.17]}, "conductivity_mass_in_electron_masses": {"300 K": [0.49, 0.49, 0.5, 0.56], "600 K": [0.52, 0.52, 0.52, 0.57], "900 K": [0.55, 0.55, 0.55, 0.6]}, "seebeck_mass_in_electron_masses": {"300 K": [1.6, 1.6, 1.6, 1.7], "600 K": [1.6, 1.6, 1.6, 1.7], "900 K": [1.7, 1.7, 1.7, 1.7]}, "highest_power_factor_over_relaxation_time_1e10_W_per_m_K2_s": {"300 K": 17, "600 K": 48, "900 K": 80}, "doping_at_that_power_factor_per_cm3": {"300 K": 2e+20, "600 K": 5e+20, "900 K": 8e+20}, "seebeck_coefficient_at_that_power_factor_microvolt_per_K": {"300 K": -130, "600 K": -136, "900 K": -148}, "gap_of_these_bands_eV": 0.49}, "ground_state": {"method": "r²SCAN", "program": "dft", "energy_above_hull_meV_per_atom": 35, "magnetic_order": "none"}, "notes_on_the_results": {"notes": ["The undoped crystal's own electrons and holes change the coefficient by 10 μV/K or more up to 10¹⁸ per cm³ at 600 K and up to 10¹⁹ at 900 K, and the second set's often at heavier doping and lower temperature too. Those values hang on the gap, and on giving electrons and holes the same relaxation time. r²SCAN usually makes a gap too narrow. HSE06 gives these bands a gap of 0.95 eV.", "The bands have a gap of 0.49 eV, against a gap of 0.50 eV without spin–orbit coupling.", "Within 0.3 eV of their bottom, the conduction bands have minima at a point near k = (0.15, 0.15, 0) (6 valleys). Here k is in the reciprocal axes of the conventional cell. Valleys with a barrier of under 15 meV between them count as one. Where two bands cross, the interpolation can make the crossing look like a valley.", "The sums count the calculated bands' states within 1.2 eV of the band edges, with BoltzTraP2's limit on the Fermi function's argument (fd._FD_XMAX) set to 60. For the second set, our script finds the mean squared velocity at each energy in bins of 0.005 meV, on up to eight randomly shifted k-meshes.", "BoltzTraP2 interpolated the bands from 414 k-points that symmetry leaves distinct, and misses further points near the edges by about 1 meV. The crystal's lattice planes lie up to 10.8 Å apart, so each k-point near a band edge was put on a line of 16 across the zone, at right angles to those planes. As a check, the sums were repeated with lines of half as many, and with a Fourier series that is smoother from one line to the next, each time with other random shifts. That changes the given tables of Seebeck coefficients and conductivities by 4% or less, with a coefficient's size taken as at least 86 μV/K and at most 500.", "The undoped values hang on the gap, and the coefficient above all on the assumption that electrons and holes have the same relaxation time. At 300, 600 and 900 K the two sets disagree even in its sign, so the bands alone don't settle it. At 300 K they hold only for a perfect crystal, since a real one's defects can outnumber so few carriers.", "The remaining notes are on the crystal's structure and ground state.", "Another structure of this formula, one built by analogy with a form of ZnMoN₂, in space group P6_3mc, lies 24 meV per atom below the crystal.", "In r²SCAN, a gap as narrow as this crystal's is often half the real one, or less."]}, "run_times": {"this_property": ["r²SCAN+SOC single point with band energies, 2 runs (8 atoms, 300 k-points): 7 s (bands at 63 k-points) and 7 s (bands at 112 k-points) on 16 vCPUs (AMD EPYC).", "r²SCAN+SOC single point with band energies (8 atoms, 300 k-points, bands at 21 k-points): 11 s on 4 vCPUs (AMD EPYC).", "r²SCAN+SOC single point with band energies, 2 runs (8 atoms, 300 k-points, bands at 132 k-points): 17 s each on 4 vCPUs (AMD EPYC).", "BoltzTraP2, band interpolation and Boltzmann transport, 3 runs (8 atoms, 4 bands): from 15 s to 21 s (both of those: 414 irreducible k-points) on 4 vCPUs (AMD EPYC), summing to 55 s.", "BoltzTraP2, band interpolation and search for valleys (8 atoms, 4 bands, 156 irreducible k-points): 4 s on 4 vCPUs (AMD EPYC).", "Together these used 11 vCPU-minutes."]}}